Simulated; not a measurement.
{"material": "amorphous Si₇₆Ca₂₄ oxynitride with 52% N", "nominal_atomic_percent": {"Ca": 10.01, "N": 30.3, "O": 27.97, "Si": 31.71}, "how_its_cells_were_made": "The learned potential PET-MAD-S 1.6 cooled 6 melts of about 99 atoms (starting temperature 3800 to 4300 K) at 83 to 94 K/ps, with its pressure corrected to DFT's, to 45% of their starting temperature, and then to 300 K in a few ps. VASP, in r²SCAN+rVV10 without spin, then relaxed each glass's atoms and volume at 0 K. Springs kept the hot anions from pairing. So fast a quench leaves more disorder than a real glass has, and the composition may really crystallise or unmix.", "cell": "Number 6 of 6. One cell's values scatter about the glass's.", "atoms_in_the_cell": {"Ca": 10, "N": 30, "O": 27, "Si": 31}, "structure": {"method": "A learned potential's quench, last relaxed in r²SCAN+rVV10 by our DFT code.", "cubic_cell_side_angstrom": 10.754, "positions_angstrom": {"Ca": [[9.22, 5.15, 9.09], [0.34, 0.01, 5.38], [7.2, 6.48, 1.81], [0.68, 10.75, 2.0], [6.45, 2.86, 10.74], [2.3, 6.55, 8.71], [7.86, 5.49, 5.17], [6.72, 9.74, 1.55], [2.92, 7.88, 2.59], [3.61, 8.61, 6.25]], "N": [[4.98, 3.09, 2.02], [2.84, 4.11, 0.69], [2.67, 3.26, 8.7], [0.81, 4.57, 1.93], [5.52, 5.27, 0.57], [8.16, 3.93, 7.01], [5.17, 1.56, 3.97], [8.86, 3.45, 0.43], [0.03, 6.97, 2.97], [0.6, 2.04, 0.81], [8.93, 4.84, 3.06], [9.09, 6.79, 0.38], [4.87, 9.5, 4.6], [10.3, 10.02, 7.66], [5.88, 4.56, 4.2], [8.57, 8.49, 2.54], [9.04, 7.54, 8.31], [7.41, 10.48, 4.01], [10.23, 1.74, 6.65], [6.01, 0.53, 6.39], [10.61, 3.01, 8.94], [0.1, 8.87, 0.86], [9.69, 8.45, 5.27], [9.49, 1.03, 9.68], [6.53, 4.99, 8.78], [6.71, 7.5, 10.02], [2.63, 9.51, 0.99], [1.13, 5.11, 7.26], [7.56, 2.44, 2.77], [1.78, 8.69, 9.16]], "O": [[7.2, 10.64, 8.7], [9.86, 0.86, 3.5], [2.07, 6.89, 0.53], [7.22, 0.8, 0.38], [8.06, 2.07, 5.13], [5.38, 3.3, 6.63], [1.46, 7.03, 5.33], [1.25, 9.2, 3.87], [4.97, 9.57, 10.35], [5.45, 8.95, 7.82], [1.97, 9.83, 6.68], [4.48, 6.98, 9.24], [3.04, 4.9, 5.18], [2.57, 2.0, 2.57], [3.8, 5.52, 2.75], [8.39, 9.36, 10.49], [4.58, 0.36, 1.66], [7.82, 9.3, 6.59], [1.36, 0.74, 8.58], [0.92, 5.15, 9.84], [6.29, 2.29, 8.51], [4.58, 6.91, 4.79], [5.45, 7.92, 2.47], [3.88, 1.11, 7.72], [3.42, 1.0, 10.22], [7.08, 7.72, 4.58], [0.36, 4.79, 4.62]], "Si": [[10.45, 1.32, 8.28], [8.3, 8.85, 4.15], [8.33, 1.19, 3.76], [6.02, 3.04, 3.44], [8.13, 0.13, 10.0], [5.4, 8.37, 9.37], [9.29, 8.74, 7.13], [1.21, 3.97, 8.52], [2.81, 1.66, 8.85], [4.29, 4.56, 1.44], [6.64, 10.05, 7.36], [3.79, 10.46, 0.35], [5.8, 5.99, 9.85], [1.17, 9.79, 8.07], [8.47, 7.81, 9.9], [0.38, 7.92, 4.37], [1.59, 5.31, 0.59], [5.27, 1.79, 7.27], [8.64, 3.55, 2.05], [5.54, 8.07, 4.06], [5.81, 0.13, 4.72], [1.5, 5.36, 5.67], [6.6, 3.77, 7.7], [4.19, 1.67, 2.55], [4.36, 5.32, 4.3], [10.1, 2.45, 10.52], [1.52, 8.58, 0.09], [9.83, 7.8, 1.6], [8.91, 2.62, 6.36], [10.59, 5.29, 3.12], [1.68, 3.05, 1.53]]}}, "density": {"method": "The volume that VASP's r²SCAN+rVV10 gave after the learned potential's quench.", "known_error": "It was 4% from the measured density (root mean square) in 45 oxide glasses and dense films.", "g_per_cm3": 2.84}, "thermal_conductivity": {"method": "Calculated by the harmonic theory of Allen and Feldman, in r²SCAN+rVV10 without spin, by our plane-wave PAW DFT code. That relaxed the cell's atoms again at its volume, to 0.003 eV/Å, and found its force constants by perturbation theory, at 500 eV and Γ. They were interpolated to 4×4×4 wavevectors, with the long-ranged forces of the Born charges. A mode's diffusivity sums its couplings to the others by the heat flux, and we gave that sum's delta function a Gaussian's standard deviation of 1.5 meV, which is four spacings of the lower half of the modes. The modes have Bose–Einstein statistics, and the structure is frozen at every temperature. Anharmonicity, the long free paths of sound waves, any electrons' heat and a film's interfaces are left out.", "known_error": "It usually reads low, and it failed its check on films. For about 55 bulk oxide glasses at room temperature, it gave a median 0.8 of the measured value, and 0.65 to 1.1 for eight in ten. About a quarter of those were measured as diffusivities, which we multiplied by our own heat capacities. For 19 oxide and nitride films the median was 0.8 too, but that range was 0.5 to 1.6, and it predicted the changes between one laboratory's films no better than assuming none. In–Zn and In–Ga–Zn oxides read 0.45 to 0.75, and no oxide of Hf or Zr could be checked. Other temperatures are nearly unchecked, and the cold values can be much lower still, as Si₃N₄'s was at 100 K.", "at_300_k_w_per_m_k": 1.03, "along_x_y_and_z_at_300_k_w_per_m_k": [0.965, 1.08, 1.05], "by_temperature_w_per_m_k": {"100 K": 0.465, "150 K": 0.684, "200 K": 0.839, "250 K": 0.95, "300 K": 1.03, "400 K": 1.14, "500 K": 1.21, "600 K": 1.25}}, "dielectric_response": {"method": "Perturbation theory in r²SCAN+rVV10 by our DFT code, on a shifted 2×2×2 mesh, with the ions' part from the harmonic modes at Γ. One soft mode can dominate that part in a cell.", "known_error": "These weren't themselves checked against measurements. In 356 oxide cells both constants were a median 2% above those of a method in VASP, whose static constant erred by about 25% against measured oxides. That one was 1.6 to 1.8 times too high for five of nine films with much La or Zr, and only 0.4 to 0.6 of the four highest measured constants, those of Nb₂O₅, SrTa₂O₆, LaLuO₃ and a bismuth borate.", "electronic_dielectric_constant": 3.35, "static_dielectric_constant": 8.92, "mean_born_charges_e": {"Ca": 2.4, "N": -2.28, "O": -1.95, "Si": 3.13}}, "run_times": ["r²SCAN+rVV10 relaxation, perturbation theory with a field and Allen–Feldman sums in our DFT code (98 atoms): 337 s on 16 vCPUs (AMD EPYC)."]}